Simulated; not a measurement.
{"material": "C2/m As₂Te₃(201) on P2₁/c XeF₃(010)", "family": "junctions of semiconductors and insulators", "design": {"substrate": "XeF3", "film": "As2Te3", "fit": 1}, "method": "One abrupt interface between two stoichiometric slabs in vacuum, at 0 K, with the film strained to the substrate. Indices are on the axes of each space group's standard setting. Each crystal was relaxed beforehand in r²SCAN+rVV10 in VASP. The learned potential PET-MAD ranked its faces and endings, and with D3 chose the arrangement, and but for magnetic metals and some other magnets set the film's thinning and inner displacements and each slab's far face, which DFT holds as they are. r²SCAN+rVV10 in our DFT code (PAW, 480 eV, dipole correction) relaxed up to 6 Å on each side of the interface, and the same atoms of each slab alone, for up to three pairs of endings. The values are those of the pair with the highest work of separation less the cost of its two cuts, which is the potential's less what the bare slabs gain in DFT. Band edges are those of the unstrained bulk crystals in HSE06, plus any spin–orbit shift from r²SCAN in VASP, lined up by the atoms' potentials in each slab's middle, and followed to the interface along any field there.", "check_against_measurements": {"summary": "The valence offsets were compared with published measurements on 103 pairs, whatever face was measured, and the conduction offsets on 40, many of them derived from measured gaps. They were 0.91 and 0.93 eV off (root mean square). Half of the valence offsets were within 0.38 eV, but 19 missed by over 1 eV, and the worst by 3.9 eV. Sorted afterwards, those with a face that is said to be made neutral by a partly filled plane, or with a warning of a field, did no better than predicting no change, and those with a gap of over 6 eV were about 1.2 eV off. The work and the dipole are unchecked. About a fifth of the library was added after this comparison: most of its magnets, ordered alloys and semimetals, every crystal of over 24 atoms, and those with Pr, Nd or a noble gas.", "properties": {"valence offset": {"bar": "missed, with a mean error in a change of 0.92 eV, against a bar of 0.35 and 1.76 for predicting no change", "least_change_taken_as_resolved": "0.95 eV"}, "conduction offset": {"bar": "missed, with a mean error in a change of 0.70 eV, against a bar of 0.35 and 1.42 for predicting no change", "least_change_taken_as_resolved": "0.95 eV"}}}, "known_limit": "Our DFT code often warns that a k-mesh, which is shifted off Γ, lacks the crystal's symmetry. For 107 bulk crystals with that warning, the HSE06 gaps were within 0.1 eV of VASP's. Its effect on the slabs is untested.", "warnings": ["Spin–orbit coupling may close or invert As₂Te₃'s gap, which these edges don't allow for, so they may be out by a few tenths of an eV.", "Nothing tests how far the two crystals would react in time, or whether this interface could be grown. Other faces, endings or oxygen contents can give very different values."], "caution": "Some of these results are doubtful; see the notes after them.", "substrate": {"formula": "XeF3", "space_group": "P2_1/c", "lattice_lengths_A": [6.26, 7.213, 6.157], "face": "(010)", "cells_in_the_ending": 1, "outer_planes_before_relaxing": "F, F₂ at 0.7 Å, Xe₂ at 1.4 Å, F₂ at 2.1 Å", "on_the_relaxed_bare_face": "each element's outermost atom lies at a depth of 0.0 Å for F and 1.3 Å for Xe", "hse06_gap_eV": 4.23, "r2scan_rvv10_gap_without_spin_orbit_coupling_eV": 3.42, "spin_orbit_coupling_included": true, "bare_ionisation_energy_eV": 8.97, "bare_electron_affinity_eV": 4.74}, "film": {"formula": "As2Te3", "space_group": "C2/m", "lattice_lengths_A": [14.653, 4.022, 10.022], "face": "(201)", "cells_in_the_ending": 1, "outer_planes_before_relaxing": "Te, Te at 0.6 Å, AsTe at 1.3 Å, As at 1.9 Å", "on_the_relaxed_bare_face": "each element's outermost atom lies at a depth of 0.0 Å for Te and 1.4 Å for As", "note": "The lattice lengths are the unstrained crystal's, and the bare levels the strained film's.", "hse06_gap_eV": 0.67, "r2scan_rvv10_gap_without_spin_orbit_coupling_eV": 0.57, "spin_orbit_coupling_included": true, "bare_ionisation_energy_eV": 5.02, "bare_electron_affinity_eV": 4.36}, "fit": "3 cells of As₂Te₃(201) on 4 of XeF₃(010), with [010] along [001], in 154.0 Å² and 280 atoms; the film is strained by +2.8% and −3.6% in the plane and −0.4% along its normal", "values": {"valence_offset_eV": 3.69, "conduction_offset_eV": 0.13, "work_of_separation_J_per_m2": 0.17, "shortest_distance_across_A": 3.08, "interface_dipole_eV": -0.26, "alignment": "between types I and II, as the two conduction edges are nearly level"}, "standard_errors": {}, "definitions": {"valence_offset_eV": "The film's valence edge less the substrate's.", "conduction_offset_eV": "The film's conduction edge less the substrate's.", "work_of_separation_J_per_m2": "The energy to part the interface into two relaxed slabs, with the film still strained.", "shortest_distance_across_A": "The shortest distance between an atom of the substrate and one of the film.", "interface_dipole_eV": "How far joining raises the film's levels against the substrate's, from where a common vacuum level puts them."}, "search": ["the learned potential PET-MAD, with D3's dispersion, relaxed 32 placings, and has a work of separation of 0.40 J/m² for this one", "XeF₃ ends, before relaxing and in one cell of its face, in F, F₂ at 0.7 Å, Xe₂ at 1.4 Å, F₂ at 2.1 Å", "As₂Te₃ ends, before relaxing and in one cell of its face, in Te, Te at 0.6 Å, AsTe at 1.3 Å, As at 1.9 Å"], "other_endings": [], "bonding": "shortest distance across 3.08 Å (Te–F, the film's atom first); contacts within 1.17 times their covalent radii and 0.7 Å of both atoms' shortest: none", "structure": {"cell_A": [[-12.313, 0.0, 0.0], [-5.643, -12.51, 0.0], [0.0, 0.0, 53.76]], "symbols": "F F F Xe Xe F F F F F F Xe Xe F F F F F F Xe Xe F F F F F F Xe Xe F F F F F F Xe Xe F F F F F F Xe Xe F F F F F F Xe Xe F F F F F F Xe Xe F F F F F F Xe Xe F F F F F F Xe Xe F F F F F F Xe Xe F F F F F F Xe Xe F F F F F F Xe Xe F F F F F F Xe Xe F F F F F F Xe Xe F F F F F F Xe Xe F F F F F F Xe Xe F F F F F F Xe Xe F F F F F F Xe Xe F F F F F F Xe Xe F F F Te Te As Te As As Te As Te Te Te Te As Te As As Te As Te Te Te Te As Te As As Te As Te Te Te Te As Te As As Te As Te Te Te Te As Te As As Te As Te Te Te Te As Te As As Te As Te Te Te Te As Te As As Te As Te Te Te Te As Te As As Te As Te Te Te Te As Te As As Te As Te Te Te Te As Te As As Te As Te Te Te Te As Te As As Te As Te Te Te Te As Te As As Te As Te Te", "substrate_atoms": 160, "positions_from_the_learned_potential_A": [[-10.24, -4.24, 6.68], [-12.07, -1.8, 7.25], [-13.62, -12.46, 7.31], [-12.07, -6.29, 8.09], [-9.21, -3.13, 8.02], [-10.23, -6.25, 8.85], [-6.23, -4.51, 8.88], [-8.18, -2.02, 9.36], [-11.27, -2.06, 10.33], [-9.24, -4.47, 10.99], [-7.13, -6.27, 11.06], [-9.25, -0.02, 11.74], [-6.05, -3.15, 11.76], [-11.11, -0.03, 12.43], [-9.01, -1.83, 12.5], [-6.99, -4.24, 13.19], [-10.07, -4.24, 14.02], [-12.08, -1.83, 14.7], [-8.03, -0.03, 14.78], [-12.06, -6.26, 15.41], [-9.11, -3.13, 15.41], [-10.19, -6.22, 16.04], [-6.13, -4.43, 16.11], [-8.15, -2.02, 16.8], [-11.23, -2.02, 17.62], [-9.21, -4.43, 18.31], [-7.11, -6.22, 18.38], [-14.86, -12.48, 19.1], [-6.03, -3.07, 19.04], [-16.71, -12.5, 19.82], [-8.95, -1.75, 19.93], [-7.01, -4.12, 20.48], [-9.96, -4.01, 21.36], [-11.97, -1.63, 22.15], [-13.72, -12.46, 22.24], [-12.1, -6.16, 22.53], [-9.0, -3.14, 22.88], [-10.14, -6.31, 22.96], [-6.01, -4.26, 23.18], [-8.02, -2.29, 24.51], [-4.09, -4.24, 6.68], [-5.91, -1.8, 7.25], [-7.46, -12.46, 7.31], [-5.91, -6.29, 8.09], [-3.06, -3.13, 8.02], [-4.07, -6.25, 8.85], [-12.38, -4.51, 8.88], [-2.02, -2.02, 9.36], [-5.11, -2.06, 10.33], [-3.09, -4.47, 10.99], [-13.29, -6.27, 11.06], [-3.1, -0.02, 11.74], [-12.21, -3.15, 11.76], [-4.95, -0.03, 12.43], [-2.85, -1.83, 12.5], [-13.14, -4.24, 13.19], [-3.91, -4.24, 14.02], [-5.93, -1.83, 14.7], [-1.87, -0.03, 14.78], [-5.9, -6.26, 15.41], [-2.95, -3.13, 15.41], [-4.03, -6.22, 16.04], [-12.29, -4.43, 16.11], [-1.99, -2.02, 16.8], [-5.07, -2.02, 17.62], [-3.05, -4.43, 18.31], [-13.26, -6.22, 18.38], [-8.71, -12.49, 19.08], [-12.17, -3.09, 19.04], [-10.56, -12.51, 19.82], [-2.81, -1.78, 19.88], [-13.13, -4.2, 20.47], [-3.75, -4.09, 21.34], [-5.86, -1.66, 22.14], [-7.52, -12.48, 22.06], [-5.89, -6.13, 22.46], [-2.84, -3.07, 22.79], [-4.08, -6.22, 23.32], [-12.16, -4.29, 23.27], [-1.89, -2.06, 24.34], [-9.99, -10.5, 6.68], [-11.81, -8.06, 7.25], [-7.72, -6.21, 7.31], [-6.17, -0.03, 8.09], [-8.96, -9.39, 8.02], [-9.97, -12.51, 8.85], [-5.97, -10.76, 8.88], [-7.92, -8.27, 9.36], [-11.01, -8.32, 10.33], [-8.99, -10.72, 10.99], [-1.23, -0.01, 11.06], [-8.99, -6.28, 11.74], [-5.8, -9.4, 11.76], [-10.85, -6.29, 12.43], [-8.75, -8.08, 12.5], [-6.73, -10.49, 13.19], [-9.81, -10.49, 14.02], [-11.83, -8.08, 14.7], [-7.77, -6.29, 14.78], [-6.16, -0.0, 15.41], [-8.85, -9.38, 15.41], [-9.93, -12.48, 16.04], [-5.87, -10.68, 16.11], [-7.89, -8.27, 16.8], [-10.97, -8.27, 17.62], [-8.95, -10.68, 18.31], [-6.85, -12.48, 18.38], [-8.98, -6.26, 19.01], [-5.72, -9.38, 19.05], [-10.85, -6.25, 19.71], [-8.77, -8.09, 19.72], [-6.62, -10.47, 20.52], [-9.77, -10.49, 21.42], [-11.98, -8.05, 21.94], [-7.72, -6.24, 21.71], [-11.84, -12.37, 22.89], [-8.76, -9.25, 22.61], [-9.98, -12.32, 23.65], [-6.06, -10.57, 23.78], [-7.72, -7.98, 23.89], [-16.14, -10.5, 6.68], [-5.66, -8.06, 7.25], [-13.88, -6.21, 7.31], [-12.32, -0.03, 8.09], [-15.11, -9.39, 8.02], [-16.13, -12.51, 8.85], [-12.13, -10.76, 8.88], [-14.08, -8.27, 9.36], [-4.86, -8.32, 10.33], [-15.14, -10.72, 10.99], [-7.39, -0.01, 11.06], [-2.84, -6.28, 11.74], [-11.95, -9.4, 11.76], [-4.69, -6.29, 12.43], [-14.91, -8.08, 12.5], [-12.89, -10.49, 13.19], [-15.97, -10.49, 14.02], [-5.67, -8.08, 14.7], [-13.93, -6.29, 14.78], [0.0, 0.0, 15.41], [-15.01, -9.38, 15.41], [-16.09, -12.48, 16.04], [-12.03, -10.68, 16.11], [-14.05, -8.27, 16.8], [-4.81, -8.27, 17.62], [-15.11, -10.68, 18.31], [-13.01, -12.48, 18.38], [-15.13, -6.25, 19.02], [-11.89, -9.38, 19.05], [-4.69, -6.23, 19.69], [-14.91, -8.06, 19.82], [-12.81, -10.47, 20.52], [-15.9, -10.54, 21.43], [-5.59, -8.01, 21.92], [-14.03, -6.16, 22.07], [-5.72, -12.36, 22.91], [-14.98, -9.32, 22.71], [-16.26, -12.3, 23.89], [-12.12, -10.56, 23.73], [-14.08, -8.1, 24.13], [-12.78, -9.56, 47.08], [-10.81, -6.18, 46.52], [-16.85, -11.79, 45.73], [-12.94, -2.66, 45.77], [-10.76, -8.6, 45.24], [-12.87, -5.52, 44.67], [-6.57, -11.35, 44.02], [-10.86, -2.31, 44.0], [-12.8, -7.91, 43.37], [-10.84, -4.63, 42.76], [-12.95, -1.52, 41.46], [-16.7, -10.73, 40.82], [-12.91, -3.85, 40.24], [-10.65, -7.31, 40.06], [-10.96, -0.65, 39.54], [-10.55, -10.05, 38.99], [-10.85, -3.39, 38.46], [-12.7, -6.85, 38.29], [-6.34, -12.48, 37.71], [-12.65, -9.18, 37.07], [-10.72, -6.01, 35.8], [-12.92, -2.71, 35.16], [-10.68, -8.34, 34.58], [-16.62, -11.8, 34.4], [-12.83, -5.14, 33.88], [-10.88, -2.04, 33.33], [-12.72, -7.88, 32.81], [-6.35, -11.34, 32.63], [-10.78, -4.47, 32.05], [-0.66, -1.16, 31.41], [-16.59, -10.6, 30.1], [-10.6, -7.28, 29.65], [-10.93, -0.33, 28.74], [-12.7, -3.77, 28.85], [-10.52, -9.61, 28.27], [-12.62, -6.54, 27.68], [-6.35, -12.45, 27.04], [-10.61, -3.36, 27.13], [-12.47, -8.95, 26.41], [-10.51, -5.66, 25.94], [-8.67, -9.56, 47.08], [-6.7, -6.18, 46.52], [-12.75, -11.79, 45.73], [-8.84, -2.66, 45.77], [-6.65, -8.6, 45.24], [-8.76, -5.52, 44.67], [-14.78, -11.35, 44.02], [-6.76, -2.31, 44.0], [-8.7, -7.91, 43.37], [-6.73, -4.63, 42.76], [-8.85, -1.52, 41.46], [-12.59, -10.73, 40.82], [-8.81, -3.85, 40.24], [-6.54, -7.31, 40.06], [-6.85, -0.65, 39.54], [-6.44, -10.05, 38.99], [-6.75, -3.39, 38.46], [-8.59, -6.85, 38.29], [-14.55, -12.48, 37.71], [-8.54, -9.18, 37.07], [-6.61, -6.01, 35.8], [-8.82, -2.71, 35.16], [-6.57, -8.34, 34.58], [-12.51, -11.8, 34.4], [-8.72, -5.14, 33.88], [-6.77, -2.04, 33.33], [-8.62, -7.88, 32.81], [-14.56, -11.34, 32.63], [-6.67, -4.47, 32.05], [-8.87, -1.16, 31.41], [-12.56, -10.6, 30.16], [-6.4, -7.29, 29.61], [-6.87, -0.32, 28.78], [-8.57, -3.76, 28.86], [-6.4, -9.64, 28.25], [-8.51, -6.58, 27.77], [-14.52, -12.42, 26.97], [-6.51, -3.38, 27.09], [-8.5, -9.0, 26.5], [-6.55, -5.7, 25.94], [-4.57, -9.56, 47.08], [-14.91, -6.18, 46.52], [-8.65, -11.79, 45.73], [-4.73, -2.66, 45.77], [-14.86, -8.6, 45.24], [-4.66, -5.52, 44.67], [-10.67, -11.35, 44.02], [-2.65, -2.31, 44.0], [-4.59, -7.91, 43.37], [-2.63, -4.63, 42.76], [-4.75, -1.52, 41.46], [-8.49, -10.73, 40.82], [-4.7, -3.85, 40.24], [-14.75, -7.31, 40.06], [-2.75, -0.65, 39.54], [-14.65, -10.05, 38.99], [-2.64, -3.39, 38.46], [-4.49, -6.85, 38.29], [-10.45, -12.48, 37.71], [-4.44, -9.18, 37.07], [-14.82, -6.01, 35.8], [-4.71, -2.71, 35.16], [-14.78, -8.34, 34.58], [-8.41, -11.8, 34.4], [-4.62, -5.14, 33.88], [-2.67, -2.04, 33.33], [-4.51, -7.88, 32.81], [-10.46, -11.34, 32.63], [-2.57, -4.47, 32.05], [-4.77, -1.16, 31.41], [-8.39, -10.62, 30.18], [-14.67, -7.27, 29.55], [-2.75, -0.35, 28.8], [-4.49, -3.79, 28.84], [-14.62, -9.62, 28.16], [-4.4, -6.57, 27.65], [-10.46, -12.43, 27.05], [-2.41, -3.36, 27.09], [-4.38, -8.98, 26.37], [-14.65, -5.63, 25.84]], "relaxed_positions_A": [[-10.24, -4.24, 6.68], [-12.07, -1.8, 7.25], [-13.62, -12.46, 7.31], [-12.07, -6.29, 8.09], [-9.21, -3.13, 8.02], [-10.23, -6.25, 8.85], [-6.23, -4.51, 8.88], [-8.18, -2.02, 9.36], [-11.27, -2.06, 10.33], [-9.24, -4.47, 10.99], [-7.13, -6.27, 11.06], [-9.25, -0.02, 11.74], [-6.05, -3.15, 11.76], [-11.11, -0.03, 12.43], [-9.01, -1.83, 12.5], [-6.99, -4.24, 13.19], [-10.07, -4.24, 14.02], [-12.08, -1.83, 14.7], [-8.03, -0.03, 14.78], [-12.06, -6.26, 15.41], [-9.11, -3.13, 15.41], [-10.19, -6.22, 16.04], [-6.13, -4.43, 16.11], [-8.15, -2.02, 16.8], [-11.23, -2.02, 17.62], [-9.21, -4.43, 18.31], [-7.11, -6.22, 18.38], [-14.86, -12.49, 19.05], [-6.05, -3.09, 19.01], [-16.72, -12.52, 19.69], [-8.98, -1.78, 19.79], [-7.04, -4.17, 20.38], [-10.06, -4.11, 21.3], [-12.05, -1.71, 22.07], [-13.69, -12.46, 22.14], [-12.09, -6.18, 22.51], [-9.05, -3.16, 22.76], [-10.18, -6.39, 22.9], [-6.04, -4.33, 23.07], [-8.05, -2.2, 24.22], [-4.09, -4.24, 6.68], [-5.91, -1.8, 7.25], [-7.46, -12.46, 7.31], [-5.91, -6.29, 8.09], [-3.06, -3.13, 8.02], [-4.07, -6.25, 8.85], [-12.38, -4.51, 8.88], [-2.02, -2.02, 9.36], [-5.11, -2.06, 10.33], [-3.09, -4.47, 10.99], [-13.29, -6.27, 11.06], [-3.1, -0.02, 11.74], [-12.21, -3.15, 11.76], [-4.95, -0.03, 12.43], [-2.85, -1.83, 12.5], [-13.14, -4.24, 13.19], [-3.91, -4.24, 14.02], [-5.93, -1.83, 14.7], [-1.87, -0.03, 14.78], [-5.9, -6.26, 15.41], [-2.95, -3.13, 15.41], [-4.03, -6.22, 16.04], [-12.29, -4.43, 16.11], [-1.99, -2.02, 16.8], [-5.07, -2.02, 17.62], [-3.05, -4.43, 18.31], [-13.26, -6.22, 18.38], [-8.71, -12.49, 19.04], [-12.19, -3.09, 19.02], [-10.56, -12.51, 19.69], [-2.82, -1.79, 19.77], [-13.17, -4.17, 20.41], [-3.83, -4.15, 21.26], [-5.94, -1.72, 21.99], [-7.5, -12.47, 22.1], [-5.87, -6.19, 22.46], [-2.89, -3.11, 22.71], [-4.06, -6.26, 23.21], [-12.2, -4.35, 23.21], [-1.95, -2.08, 24.16], [-9.99, -10.5, 6.68], [-11.81, -8.06, 7.25], [-7.72, -6.21, 7.31], [-6.17, -0.03, 8.09], [-8.96, -9.39, 8.02], [-9.97, -12.51, 8.85], [-5.97, -10.76, 8.88], [-7.92, -8.27, 9.36], [-11.01, -8.32, 10.33], [-8.99, -10.72, 10.99], [-1.23, -0.01, 11.06], [-8.99, -6.28, 11.74], [-5.8, -9.4, 11.76], [-10.85, -6.29, 12.43], [-8.75, -8.08, 12.5], [-6.73, -10.49, 13.19], [-9.81, -10.49, 14.02], [-11.83, -8.08, 14.7], [-7.77, -6.29, 14.78], [-6.16, 0.0, 15.41], [-8.85, -9.38, 15.41], [-9.93, -12.48, 16.04], [-5.87, -10.68, 16.11], [-7.89, -8.27, 16.8], [-10.97, -8.27, 17.62], [-8.95, -10.68, 18.31], [-6.85, -12.48, 18.38], [-8.97, -6.25, 19.0], [-5.76, -9.38, 19.01], [-10.84, -6.25, 19.62], [-8.78, -8.08, 19.68], [-6.7, -10.49, 20.4], [-9.85, -10.54, 21.41], [-12.01, -8.04, 21.85], [-7.72, -6.27, 21.76], [-11.84, -12.45, 22.8], [-8.77, -9.33, 22.62], [-10.0, -12.54, 23.5], [-5.96, -10.68, 23.68], [-7.69, -8.11, 23.8], [-16.14, -10.5, 6.68], [-5.66, -8.06, 7.25], [-13.88, -6.21, 7.31], [-12.32, -0.03, 8.09], [-15.11, -9.39, 8.02], [-16.13, -12.51, 8.85], [-12.13, -10.76, 8.88], [-14.08, -8.27, 9.36], [-4.86, -8.32, 10.33], [-15.14, -10.72, 10.99], [-7.39, -0.01, 11.06], [-2.84, -6.28, 11.74], [-11.95, -9.4, 11.76], [-4.69, -6.29, 12.43], [-14.91, -8.08, 12.5], [-12.89, -10.49, 13.19], [-15.97, -10.49, 14.02], [-5.67, -8.08, 14.7], [-13.93, -6.29, 14.78], [0.0, 0.0, 15.41], [-15.01, -9.38, 15.41], [-16.09, -12.48, 16.04], [-12.03, -10.68, 16.11], [-14.05, -8.27, 16.8], [-4.81, -8.27, 17.62], [-15.11, -10.68, 18.31], [-13.01, -12.48, 18.38], [-15.13, -6.25, 19.01], [-11.92, -9.38, 19.02], [-4.68, -6.24, 19.6], [-14.92, -8.06, 19.73], [-12.88, -10.48, 20.41], [-15.98, -10.58, 21.43], [-5.6, -8.05, 21.85], [-13.99, -6.18, 22.0], [-5.69, -12.45, 22.86], [-15.0, -9.36, 22.72], [-16.21, -12.52, 23.65], [-12.05, -10.68, 23.65], [-14.04, -8.15, 24.01], [-12.77, -9.58, 47.27], [-10.8, -6.2, 46.71], [-16.85, -11.81, 45.92], [-12.94, -2.69, 45.96], [-10.75, -8.62, 45.43], [-12.86, -5.54, 44.86], [-6.56, -11.37, 44.21], [-10.86, -2.33, 44.19], [-12.8, -7.93, 43.56], [-10.83, -4.65, 42.95], [-12.95, -1.54, 41.65], [-16.69, -10.75, 41.01], [-12.91, -3.87, 40.43], [-10.64, -7.33, 40.25], [-10.95, -0.67, 39.73], [-10.54, -10.08, 39.18], [-10.85, -3.41, 38.65], [-12.69, -6.87, 38.48], [-6.34, -12.51, 37.9], [-12.64, -9.2, 37.26], [-10.71, -6.04, 35.99], [-12.92, -2.73, 35.35], [-10.67, -8.37, 34.77], [-16.62, -11.82, 34.59], [-12.82, -5.16, 34.07], [-10.87, -2.06, 33.52], [-12.72, -7.91, 33.0], [-6.35, -11.37, 32.82], [-10.77, -4.49, 32.24], [-0.66, -1.19, 31.6], [-16.61, -10.57, 30.31], [-10.58, -7.27, 29.68], [-10.95, -0.4, 29.1], [-12.68, -3.96, 29.06], [-10.52, -9.72, 28.41], [-12.61, -6.62, 27.77], [-6.34, -12.52, 27.35], [-10.6, -3.43, 27.36], [-12.49, -9.08, 26.56], [-10.53, -5.63, 26.01], [-8.67, -9.58, 47.27], [-6.7, -6.2, 46.71], [-12.75, -11.81, 45.92], [-8.83, -2.69, 45.96], [-6.65, -8.62, 45.43], [-8.76, -5.54, 44.86], [-14.77, -11.37, 44.21], [-6.75, -2.33, 44.19], [-8.69, -7.93, 43.56], [-6.73, -4.65, 42.95], [-8.85, -1.54, 41.65], [-12.59, -10.75, 41.01], [-8.8, -3.87, 40.43], [-6.54, -7.33, 40.25], [-6.85, -0.67, 39.73], [-6.44, -10.08, 39.18], [-6.75, -3.41, 38.65], [-8.59, -6.87, 38.48], [-14.55, -12.51, 37.9], [-8.54, -9.2, 37.26], [-6.61, -6.04, 35.99], [-8.81, -2.73, 35.35], [-6.57, -8.37, 34.77], [-12.51, -11.82, 34.59], [-8.72, -5.16, 34.07], [-6.77, -2.06, 33.52], [-8.61, -7.91, 33.0], [-14.56, -11.37, 32.82], [-6.67, -4.49, 32.24], [-8.87, -1.19, 31.6], [-12.56, -10.57, 30.35], [-6.42, -7.28, 29.67], [-6.88, -0.4, 29.12], [-8.56, -3.95, 29.07], [-6.4, -9.73, 28.41], [-8.51, -6.64, 27.84], [-14.54, -12.52, 27.32], [-6.5, -3.44, 27.33], [-8.48, -9.1, 26.61], [-6.52, -5.66, 26.02], [-4.56, -9.58, 47.27], [-14.91, -6.2, 46.71], [-8.64, -11.81, 45.92], [-4.73, -2.69, 45.96], [-14.86, -8.62, 45.43], [-4.65, -5.54, 44.86], [-10.67, -11.37, 44.21], [-2.65, -2.33, 44.19], [-4.59, -7.93, 43.56], [-2.63, -4.65, 42.95], [-4.74, -1.54, 41.65], [-8.49, -10.75, 41.01], [-4.7, -3.87, 40.43], [-14.75, -7.33, 40.25], [-2.74, -0.67, 39.73], [-14.65, -10.08, 39.18], [-2.64, -3.41, 38.65], [-4.48, -6.87, 38.48], [-10.44, -12.51, 37.9], [-4.44, -9.2, 37.26], [-14.82, -6.04, 35.99], [-4.71, -2.73, 35.35], [-14.78, -8.37, 34.77], [-8.41, -11.82, 34.59], [-4.61, -5.16, 34.07], [-2.66, -2.06, 33.52], [-4.51, -7.91, 33.0], [-10.46, -11.37, 32.82], [-2.56, -4.49, 32.24], [-4.76, -1.19, 31.6], [-8.4, -10.58, 30.36], [-14.66, -7.27, 29.63], [-2.76, -0.41, 29.14], [-4.46, -3.96, 29.03], [-14.62, -9.72, 28.36], [-4.4, -6.63, 27.76], [-10.45, -12.51, 27.36], [-2.38, -3.44, 27.31], [-4.36, -9.08, 26.53], [-14.65, -5.62, 25.93]], "largest_force_eV_per_A": 0.118}, "notes_on_the_results": {"warnings": ["XeF₃ relaxed to a volume 11% under that of the measured structure from which it started.", "This crystal is an adduct of XeF₂ and XeF₄ molecules, and has no trivalent xenon."]}, "run_times": ["structure search with the learned potential PET-MAD and D3 (280 atoms): 969 s on 16 vCPUs (Intel Xeon).", "r²SCAN+rVV10 potentials and edges of a bulk crystal in our DFT code, 2 runs (10 to 16 atoms): 6 to 9 s each on 16 vCPUs (AMD EPYC).", "HSE06 band edges of a bulk crystal in our DFT code, 2 runs (10 to 16 atoms): 10 to 19 s each on 16 vCPUs (AMD EPYC).", "r²SCAN+rVV10 relaxation of a slab in our DFT code, 4 runs (120 to 280 atoms): 341 to 5,140 s each on 16 vCPUs (Intel Xeon).", "r²SCAN+rVV10 single point of a slab in our DFT code, 3 runs (120 to 280 atoms): 126 to 672 s each on 16 vCPUs (Intel Xeon)."]}